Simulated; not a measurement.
{"film": "amorphous In–Ga–Zn oxide (In:Ga:Zn = 2:1:2)", "defect": "an added water molecule", "series": "Water molecules in amorphous In–Ga–Zn oxide (In:Ga:Zn = 2:1:2), from site to site", "method": "Plane-wave PAW DFT in our DFT code, at the one k-point (¼, ¼, ¼) and at the film's own fixed lattice. r²SCAN found the structures, with the middle of a smooth cutoff at 330 eV in the searches and then at 540 eV. HSE06, DD-PBE0 and HISS are single points at those structures, at 510 eV. DD-PBE0 has 1/ε∞ = 0.265 of exact exchange, by the film's calculated ε∞, and HISS is a double range-separated hybrid. An even number of electrons was relaxed without spin, and then tested for a lower magnetic state in r²SCAN, but not in the hybrids. \"HSE06, relaxed\" is no single point, but has each structure converged again in HSE06. At each charge DFT relaxed starting structures about the site. Where a first round of those gave a form of the wanted sort, with an even number of electrons, a learned potential proposed more. The lowest form of that sort was taken, which needn't be the lowest in the cell. Where hops were searched, it then settled, step by step, into any lower minimum that it reaches with its charge kept, either over less than 0.2 eV or, if that minimum is no hop away, by a way no higher than its lowest hop. The film wasn't annealed about it. Only the neutral molecule was searched, whole or split into two hydroxyls. For those, each H in turn was also tried on every O within 6 Å of the chosen one, so they needn't be neighbours. The first starts lay within about 3.5 Å of the chosen O, and were followed wherever they relaxed to. No dispersion correction was added, which would lower a molecule's energy in the film. Its turning and rattling are treated as harmonic vibrations, which is crude in a wide void. A formation energy counts from the free molecule at rest. The edges are from a 2×2×2 mesh through Γ. Electrons that spread over more than a quarter of the atoms are the band's, and give no value. Atoms' charges and spins, lengths and harmonic wavenumbers are r²SCAN's, the last with all but the defect's own atoms held. A free energy adds the ideal gases, those atoms' modes and an O₂'s spin states, less the chosen O's three modes for each O of the film that those atoms include or replace, and no other change in the film's vibrations or edges. To see whether the glass itself had relaxed, each of r²SCAN's forms was undone and relaxed, which can miss a gain. A form one hop away wasn't, and may include one. It's the end of a hop that was recorded, and others may end lower. In, Ga and Zn count as bonded to O, F or N within 2.65, 2.35 and 2.5 Å, and to Cl within 0.35 more. Two anions are bonded within 2.1 Å, or 2.3 with Cl. A metal's count of O leaves out an added O₂. Its bond to O is broken or made if it passes that length by 0.15 Å on both sides. Coordinates are in Å from the middle of the defect's anions, or from the O that has most of a lone hole, as are a form's distances to the chosen site and to other forms. The film's change leaves out any atom that is added or taken out, with its bonds.", "film's_making": "The film is modelled by 7 cubic, periodic and stoichiometric cells of 161 atoms, with no surface and no hydrogen of their own. A learned potential cooled each from a melt, at 10 K/ps from 1,900 to 700 K, at no pressure. 1 more of this film's cells was dropped for beginning to crystallise. r²SCAN relaxed the cells to zero pressure, though a cube keeps a shear stress of about 1 GPa, and aged them: it put a vacancy (neutral, and +2) or a proton at each O, or a hydride beside each metal atom, relaxed, undid that and relaxed again, and kept any form that was over 0.04 eV lower with no O–O or metal–metal bond. A wider search can still find lower ones. A sputtered or ALD film isn't made so, and its structure may differ.", "known_errors": "At 30 sites of ten such defects in three compositions, r²SCAN's search was repeated with up to twice the starts and other random shakes. Of their 55 forms, 51 kept their energy within 0.05 eV. The other four differed by 0.3 to 0.5 eV (20 to 35% of r²SCAN's mean gap), two each way, so a search can miss a lower form. In cells four times as large, relaxed again in r²SCAN at the lower cutoff and with no new search, 55 formation energies moved by 0.13 eV, and 39 levels by 0.12 (root mean squares; both about 9% of that gap). Those of charged added O, of two holes and of two trapped electrons moved by up to 0.5. At the same structures, 16 r²SCAN levels differed in VASP by 0.04 eV, and 47 formation energies by 0.08 (root mean squares; 3 and 6% of that gap).", "lab_check": "No energy or level of this defect in an amorphous film was compared with a measurement, so those and their trends with composition are unchecked. In crystals, the enthalpies of making Zn(OH)₂, GaOOH and In(OH)₃ from their metals' oxides and water vapour were compared with measured ones, at 298 K and with r²SCAN's harmonic modes. HSE06's were 20% off (0.14 eV for each H₂O; a root mean square), within our bar of 0.2 eV, DD-PBE0's 19%, HISS's 18% and r²SCAN's 6%. HSE06's changes between metals were off by 97% of the measured changes (0.2 eV), which misses our bar of 50%, mostly as it binds GaOOH's water too weakly. The other hybrids' were about as far off, and r²SCAN's by 25%.", "cell": {"atoms": "In28 Ga14 Zn28 O91", "side_Å": 12.71, "film's_density_g/cm³": 6.03}, "site": "cell 2, site 118, an O that was chosen beside its cell's widest void", "cell's_gap_eV": {"r²SCAN": 1.16, "HSE06": 2.25, "DD-PBE0": 3.09, "HISS": 3.15, "HSE06, relaxed": 2.33}, "charges": [{"charge": "0", "starting_structures": "185", "it_is": "two hydroxyls", "its_anions": [{"atom": "O", "its_metals_(and_how_many_O_each_has)": "In at 2.10 Å (5 O), In at 2.12 Å (6 O)", "Bader_charge_e": -1.27}, {"atom": "O", "its_metals_(and_how_many_O_each_has)": "Zn at 2.06 Å (4 O), Zn at 2.16 Å (5 O), In at 2.32 Å (5 O)", "Bader_charge_e": -1.27}], "hydrogen": [{"nearest_O_Å": 0.975, "next_O_Å": 1.9, "between_those_O_Å": 2.77, "nearest_O's_metals": "Zn at 2.06 Å (4 O), Zn at 2.16 Å (5 O), In at 2.32 Å (5 O)", "other_H_Å": 4.936, "Bader_charge_e": 0.58}, {"nearest_O_Å": 0.986, "next_O_Å": 1.75, "between_those_O_Å": 2.7, "nearest_O's_metals": "In at 2.10 Å (5 O), In at 2.12 Å (6 O)", "other_H_Å": 4.936, "Bader_charge_e": 0.61}], "from_the_chosen_site_Å": 4.63, "film's_change": {"furthest_move": "Zn by 0.92 Å", "move_over_0.5_Å": "2 Zn, 2 O and 1 In", "bonds_broken": "2 In–O, 2 Ga–O and 2 Zn–O", "bonds_made": "1 In–O"}, "its_own_atoms'_wavenumbers_cm⁻¹": [3534, 3297, 1163, 979, 768, 708, 524, 381, 346, 318, 254, 218], "formation_energy_eV": {"r²SCAN": -1.37, "HSE06": -1.16, "DD-PBE0": -1.2, "HISS": -1.5, "HSE06, relaxed": -1.16}, "to_add_for_a_free_energy_eV": {"against": "0.01 bar of H₂O", "100 °C": 0.85}, "lowest_form_of_the_other_sort": {"it_is": "a whole molecule", "its_anions": [{"atom": "O", "its_metals_(and_how_many_O_each_has)": "Zn at 2.19 Å (5 O)", "Bader_charge_e": -1.29}], "hydrogen": [{"nearest_O_Å": 1.023, "next_O_Å": 1.56, "between_those_O_Å": 2.56, "nearest_O's_metals": "Zn at 2.19 Å (5 O)", "other_H_Å": 1.658, "Bader_charge_e": 0.64}, {"nearest_O_Å": 0.987, "next_O_Å": 1.73, "between_those_O_Å": 2.66, "nearest_O's_metals": "Zn at 2.19 Å (5 O)", "other_H_Å": 1.658, "Bader_charge_e": 0.61}], "from_the_chosen_site_Å": 2.55, "film's_change": {"furthest_move": "O by 0.29 Å"}, "its_own_atoms'_wavenumbers_cm⁻¹": [3268, 2613, 1581, 1021, 913, 765, 312, 223, 206], "formation_energy_eV": {"r²SCAN": -0.75, "HSE06": -0.44, "DD-PBE0": -0.46, "HISS": -0.54, "HSE06, relaxed": -0.44}, "to_add_for_a_free_energy_eV": {"against": "0.01 bar of H₂O", "100 °C": 0.82}}}], "two_hydroxyls_over_the_whole_molecule_eV": {"r²SCAN": -0.62, "HSE06": -0.72, "DD-PBE0": -0.74, "HISS": -0.96, "HSE06, relaxed": -0.71}, "notes": ["At charge 0, the film doesn't go back once the defect is undone, but in r²SCAN stays 0.15 eV over where it began."], "note_on_the_runs": "A run of rough relaxations has up to four, with the time of all and the steps of the longest.", "run_times": ["rough r²SCAN relaxations of a search, in our DFT code, 51 runs (161 to 164 atoms): 130 to 2,246 s each on 4 vCPUs (AMD EPYC, Intel Xeon).", "relaxations with a learned potential, and not DFT (164 atoms): 7 s on one shared H100.", "r²SCAN relaxation and single point, in our DFT code, 3 runs (161 to 164 atoms): 303 to 441 s each on 8 vCPUs (AMD EPYC 9755).", "single points in HSE06, DD-PBE0, HISS, with the search for lower states, in our DFT code, 2 runs (164 atoms): 50 to 87 s each on one H100.", "HSE06 relaxation and single point, in our DFT code, 2 runs (164 atoms): 30 to 33 s each on one H100.", "r²SCAN force constants by finite differences, in our DFT code, 3 runs (161 to 164 atoms): 441 to 878 s each on 8 vCPUs (AMD EPYC 9755).", "the molecule H₂O in each method, with its modes, in our DFT code (3 atoms): 156 s on 8 vCPUs (AMD EPYC).", "rough r²SCAN relaxations of a search, in our DFT code (161 atoms): 52 s on 8 vCPUs (AMD EPYC).", "r²SCAN relaxation and single point, in our DFT code (161 atoms): 11 s on one H200.", "single points in HSE06, DD-PBE0, HISS, with the search for lower states, in our DFT code (161 atoms): 35 s on one H200.", "HSE06 relaxation and single point, in our DFT code (161 atoms): 22 s on one H200.", "single points in r²SCAN, HSE06, DD-PBE0, HISS, with the search for lower states, in our DFT code (161 atoms): 107 s on one H200.", "single points in HSE06, with the search for lower states, in our DFT code (161 atoms): 33 s on one H200."]}